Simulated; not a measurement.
{"formula": "Ta2O5", "space_group": "C2/m", "property": "shifts of the vibrations at Γ with pressure", "method": {"name": "harmonic modes at Γ, from force constants by displacements in r²SCAN+rVV10, in cells with 2% less and more volume, with the shape and atoms relaxed", "program": "The DFT code, with our own scripts for the modes and their slopes", "known_error": "In our tests on 14 insulators without moments, half of 62 measured slopes, all under 10 cm⁻¹ per GPa, were met within 0.4, and nine in ten within 1.1."}, "notes": ["A Grüneisen parameter is −d ln ν/d ln V, and a slope is that times the frequency over the bulk modulus, both at zero pressure and 0 K.", "Under 50 cm⁻¹ neither a Grüneisen parameter nor a slope counts as a value, since a small error in the forces can change them much.", "In our tests, two codes' Grüneisen parameters differed by up to 0.15 for lines above 170 cm⁻¹, and mostly by up to 0.4 for those from 90 to 150, and none under 90 was compared. For a line near 90 cm⁻¹ that pressure softens fast, they were −5.9 and −4.4.", "Polar modes are taken at their transverse frequencies.", "The cell's angles change too, so the axes' changes needn't add up to the volume's.", "The values leave out spin–orbit coupling.", "The remaining notes are on the crystal's structure and ground state.", "The gap in r²SCAN+rVV10 is typically 20 to 30% too narrow, by our tests."], "caution": "Some of these results are doubtful; see the notes after them.", "values": {"highest_mode_slope_cm-1_per_GPa": 7.1, "highest_mode_gruneisen_parameter": 1.56, "least_gruneisen_parameter_of_modes_from_50_cm-1": null, "modes": [{"frequency_cm-1": 22, "symmetry": "Au", "allowed_in": "infrared", "gruneisen_parameter": null, "slope_cm-1_per_GPa": null, "kinetic_energy_and_motion": "Ta 77%, O 23%"}, {"frequency_cm-1": 22, "symmetry": "Bg", "allowed_in": "Raman", "gruneisen_parameter": null, "slope_cm-1_per_GPa": null, "kinetic_energy_and_motion": "Ta 77%, O 23%"}, {"frequency_cm-1": 39, "symmetry": "Bu", "allowed_in": "infrared", "gruneisen_parameter": null, "slope_cm-1_per_GPa": null, "kinetic_energy_and_motion": "Ta 90%"}, {"frequency_cm-1": 39, "symmetry": "Ag", "allowed_in": "Raman", "gruneisen_parameter": null, "slope_cm-1_per_GPa": null, "kinetic_energy_and_motion": "Ta 90%"}, {"frequency_cm-1": 51, "symmetry": "Bu", "allowed_in": "infrared", "gruneisen_parameter": -10.7, "slope_cm-1_per_GPa": -2.5, "kinetic_energy_and_motion": "Ta 96%"}, {"frequency_cm-1": 51, "symmetry": "Ag", "allowed_in": "Raman", "gruneisen_parameter": -13.4, "slope_cm-1_per_GPa": -3.1, "kinetic_energy_and_motion": "Ta 97%"}, {"frequency_cm-1": 54, "symmetry": "Ag", "allowed_in": "Raman", "gruneisen_parameter": -11.5, "slope_cm-1_per_GPa": -2.8, "kinetic_energy_and_motion": "Ta 96%"}, {"frequency_cm-1": 88, "symmetry": "Au", "allowed_in": "infrared", "gruneisen_parameter": -7.0, "slope_cm-1_per_GPa": -2.8, "kinetic_energy_and_motion": "Ta 65%, O 35%"}, {"frequency_cm-1": 88, "symmetry": "Bg", "allowed_in": "Raman", "gruneisen_parameter": -7.0, "slope_cm-1_per_GPa": -2.8, "kinetic_energy_and_motion": "Ta 65%, O 35%"}, {"frequency_cm-1": 97, "symmetry": "Au", "allowed_in": "infrared", "gruneisen_parameter": -17.5, "slope_cm-1_per_GPa": -7.7, "kinetic_energy_and_motion": "O 97%"}, {"frequency_cm-1": 108, "symmetry": "Bg", "allowed_in": "Raman", "gruneisen_parameter": 0.8, "slope_cm-1_per_GPa": 0.4, "kinetic_energy_and_motion": "Ta 99%"}, {"frequency_cm-1": 116, "symmetry": "Bu", "allowed_in": "infrared", "gruneisen_parameter": 1.3, "slope_cm-1_per_GPa": 0.7, "kinetic_energy_and_motion": "Ta 80%, O 20%"}, {"frequency_cm-1": 116, "symmetry": "Ag", "allowed_in": "Raman", "gruneisen_parameter": 1.1, "slope_cm-1_per_GPa": 0.6, "kinetic_energy_and_motion": "Ta 81%, O 19%"}, {"frequency_cm-1": 129, "symmetry": "Au", "allowed_in": "infrared", "gruneisen_parameter": -6.2, "slope_cm-1_per_GPa": -3.6, "kinetic_energy_and_motion": "O 64%, Ta 36%"}, {"frequency_cm-1": 129, "symmetry": "Bg", "allowed_in": "Raman", "gruneisen_parameter": -6.2, "slope_cm-1_per_GPa": -3.6, "kinetic_energy_and_motion": "O 64%, Ta 36%"}, {"frequency_cm-1": 161, "symmetry": "Au", "allowed_in": "infrared", "gruneisen_parameter": -5.8, "slope_cm-1_per_GPa": -4.2, "kinetic_energy_and_motion": "O 87%"}, {"frequency_cm-1": 161, "symmetry": "Bg", "allowed_in": "Raman", "gruneisen_parameter": -5.8, "slope_cm-1_per_GPa": -4.2, "kinetic_energy_and_motion": "O 87%"}, {"frequency_cm-1": 180, "symmetry": "Bu", "allowed_in": "infrared", "gruneisen_parameter": -4.37, "slope_cm-1_per_GPa": -3.5, "kinetic_energy_and_motion": "O 87%"}, {"frequency_cm-1": 182, "symmetry": "Bg", "allowed_in": "Raman", "gruneisen_parameter": -5.25, "slope_cm-1_per_GPa": -4.3, "kinetic_energy_and_motion": "O 100%"}, {"frequency_cm-1": 192, "symmetry": "Bu", "allowed_in": "infrared", "gruneisen_parameter": -5.7, "slope_cm-1_per_GPa": -4.9, "kinetic_energy_and_motion": "O 69%, Ta 31%"}, {"frequency_cm-1": 201, "symmetry": "Ag", "allowed_in": "Raman", "gruneisen_parameter": 0.52, "slope_cm-1_per_GPa": 0.5, "kinetic_energy_and_motion": "Ta 56%, O 44%"}, {"frequency_cm-1": 205, "symmetry": "Bu", "allowed_in": "infrared", "gruneisen_parameter": -2.33, "slope_cm-1_per_GPa": -2.1, "kinetic_energy_and_motion": "O 59%, Ta 41%"}, {"frequency_cm-1": 210, "symmetry": "Au", "allowed_in": "infrared", "gruneisen_parameter": -3.2, "slope_cm-1_per_GPa": -3.0, "kinetic_energy_and_motion": "O 88%"}, {"frequency_cm-1": 217, "symmetry": "Ag", "allowed_in": "Raman", "gruneisen_parameter": -0.95, "slope_cm-1_per_GPa": -0.9, "kinetic_energy_and_motion": "O 67%, Ta 33%"}, {"frequency_cm-1": 220, "symmetry": "Au", "allowed_in": "infrared", "gruneisen_parameter": -3.25, "slope_cm-1_per_GPa": -3.2, "kinetic_energy_and_motion": "O 95%"}, {"frequency_cm-1": 221, "symmetry": "Bg", "allowed_in": "Raman", "gruneisen_parameter": -3.26, "slope_cm-1_per_GPa": -3.2, "kinetic_energy_and_motion": "O 95%"}, {"frequency_cm-1": 222, "symmetry": "Bu", "allowed_in": "infrared", "gruneisen_parameter": -5.77, "slope_cm-1_per_GPa": -5.8, "kinetic_energy_and_motion": "O 91%"}, {"frequency_cm-1": 224, "symmetry": "Ag", "allowed_in": "Raman", "gruneisen_parameter": -5.09, "slope_cm-1_per_GPa": -5.1, "kinetic_energy_and_motion": "O 88%"}, {"frequency_cm-1": 255, "symmetry": "Bu", "allowed_in": "infrared", "gruneisen_parameter": -1.82, "slope_cm-1_per_GPa": -2.1, "kinetic_energy_and_motion": "O 85%"}, {"frequency_cm-1": 255, "symmetry": "Ag", "allowed_in": "Raman", "gruneisen_parameter": -1.79, "slope_cm-1_per_GPa": -2.1, "kinetic_energy_and_motion": "O 86%"}, {"frequency_cm-1": 265, "symmetry": "Ag", "allowed_in": "Raman", "gruneisen_parameter": -2.11, "slope_cm-1_per_GPa": -2.5, "kinetic_energy_and_motion": "O 87%"}, {"frequency_cm-1": 268, "symmetry": "Bu", "allowed_in": "infrared", "gruneisen_parameter": -2.61, "slope_cm-1_per_GPa": -3.1, "kinetic_energy_and_motion": "O 96%"}, {"frequency_cm-1": 275, "symmetry": "Ag", "allowed_in": "Raman", "gruneisen_parameter": -2.34, "slope_cm-1_per_GPa": -2.9, "kinetic_energy_and_motion": "O 96%"}, {"frequency_cm-1": 280, "symmetry": "Bu", "allowed_in": "infrared", "gruneisen_parameter": -1.29, "slope_cm-1_per_GPa": -1.6, "kinetic_energy_and_motion": "O 72%, Ta 28%"}, {"frequency_cm-1": 280, "symmetry": "Ag", "allowed_in": "Raman", "gruneisen_parameter": -1.0, "slope_cm-1_per_GPa": -1.3, "kinetic_energy_and_motion": "O 64%, Ta 36%"}, {"frequency_cm-1": 282, "symmetry": "Ag", "allowed_in": "Raman", "gruneisen_parameter": -1.03, "slope_cm-1_per_GPa": -1.3, "kinetic_energy_and_motion": "O 60%, Ta 40%"}, {"frequency_cm-1": 302, "symmetry": "Bu", "allowed_in": "infrared", "gruneisen_parameter": -1.44, "slope_cm-1_per_GPa": -2.0, "kinetic_energy_and_motion": "O 99%"}, {"frequency_cm-1": 302, "symmetry": "Ag", "allowed_in": "Raman", "gruneisen_parameter": -1.51, "slope_cm-1_per_GPa": -2.1, "kinetic_energy_and_motion": "O 100%"}, {"frequency_cm-1": 321, "symmetry": "Bu", "allowed_in": "infrared", "gruneisen_parameter": -0.99, "slope_cm-1_per_GPa": -1.4, "kinetic_energy_and_motion": "O 100%"}, {"frequency_cm-1": 375, "symmetry": "Bu", "allowed_in": "infrared", "gruneisen_parameter": 1.67, "slope_cm-1_per_GPa": 2.8, "kinetic_energy_and_motion": "O 95%; stretches Ta–O"}, {"frequency_cm-1": 487, "symmetry": "Ag", "allowed_in": "Raman", "gruneisen_parameter": 1.21, "slope_cm-1_per_GPa": 2.7, "kinetic_energy_and_motion": "O 98%; stretches Ta–O"}, {"frequency_cm-1": 487, "symmetry": "Bu", "allowed_in": "infrared", "gruneisen_parameter": 1.19, "slope_cm-1_per_GPa": 2.6, "kinetic_energy_and_motion": "O 98%; stretches Ta–O"}, {"frequency_cm-1": 502, "symmetry": "Ag", "allowed_in": "Raman", "gruneisen_parameter": 1.12, "slope_cm-1_per_GPa": 2.5, "kinetic_energy_and_motion": "O 95%; stretches Ta–O"}, {"frequency_cm-1": 537, "symmetry": "Au", "allowed_in": "infrared", "gruneisen_parameter": 3.06, "slope_cm-1_per_GPa": 7.4, "kinetic_energy_and_motion": "O 97%; stretches Ta–O"}, {"frequency_cm-1": 537, "symmetry": "Bg", "allowed_in": "Raman", "gruneisen_parameter": 3.06, "slope_cm-1_per_GPa": 7.4, "kinetic_energy_and_motion": "O 97%; stretches Ta–O"}, {"frequency_cm-1": 537, "symmetry": "Au", "allowed_in": "infrared", "gruneisen_parameter": 3.05, "slope_cm-1_per_GPa": 7.4, "kinetic_energy_and_motion": "O 97%; stretches Ta–O"}, {"frequency_cm-1": 553, "symmetry": "Ag", "allowed_in": "Raman", "gruneisen_parameter": 1.08, "slope_cm-1_per_GPa": 2.7, "kinetic_energy_and_motion": "O 88%; stretches Ta–O"}, {"frequency_cm-1": 553, "symmetry": "Bu", "allowed_in": "infrared", "gruneisen_parameter": 1.07, "slope_cm-1_per_GPa": 2.7, "kinetic_energy_and_motion": "O 87%; stretches Ta–O"}, {"frequency_cm-1": 564, "symmetry": "Ag", "allowed_in": "Raman", "gruneisen_parameter": null, "slope_cm-1_per_GPa": null, "kinetic_energy_and_motion": "O 99%; stretches Ta–O"}, {"frequency_cm-1": 571, "symmetry": "Bu", "allowed_in": "infrared", "gruneisen_parameter": null, "slope_cm-1_per_GPa": null, "kinetic_energy_and_motion": "O 99%; stretches Ta–O"}, {"frequency_cm-1": 572, "symmetry": "Ag", "allowed_in": "Raman", "gruneisen_parameter": null, "slope_cm-1_per_GPa": null, "kinetic_energy_and_motion": "O 99%; stretches Ta–O"}, {"frequency_cm-1": 587, "symmetry": "Bu", "allowed_in": "infrared", "gruneisen_parameter": null, "slope_cm-1_per_GPa": null, "kinetic_energy_and_motion": "O 99%; stretches Ta–O"}, {"frequency_cm-1": 591, "symmetry": "Ag", "allowed_in": "Raman", "gruneisen_parameter": null, "slope_cm-1_per_GPa": null, "kinetic_energy_and_motion": "O 99%; stretches Ta–O"}, {"frequency_cm-1": 595, "symmetry": "Bu", "allowed_in": "infrared", "gruneisen_parameter": null, "slope_cm-1_per_GPa": null, "kinetic_energy_and_motion": "O 99%; stretches Ta–O"}, {"frequency_cm-1": 687, "symmetry": "Bg", "allowed_in": "Raman", "gruneisen_parameter": 2.01, "slope_cm-1_per_GPa": 6.2, "kinetic_energy_and_motion": "O 99%; stretches Ta–O"}, {"frequency_cm-1": 687, "symmetry": "Au", "allowed_in": "infrared", "gruneisen_parameter": 2.0, "slope_cm-1_per_GPa": 6.2, "kinetic_energy_and_motion": "O 99%; stretches Ta–O"}, {"frequency_cm-1": 687, "symmetry": "Bg", "allowed_in": "Raman", "gruneisen_parameter": 2.0, "slope_cm-1_per_GPa": 6.2, "kinetic_energy_and_motion": "O 99%; stretches Ta–O"}, {"frequency_cm-1": 868, "symmetry": "Bu", "allowed_in": "infrared", "gruneisen_parameter": 1.78, "slope_cm-1_per_GPa": 7.0, "kinetic_energy_and_motion": "O 99%; stretches Ta–O"}, {"frequency_cm-1": 1013, "symmetry": "Ag", "allowed_in": "Raman", "gruneisen_parameter": 1.58, "slope_cm-1_per_GPa": 7.2, "kinetic_energy_and_motion": "O 96%; stretches Ta–O"}, {"frequency_cm-1": 1013, "symmetry": "Bu", "allowed_in": "infrared", "gruneisen_parameter": 1.56, "slope_cm-1_per_GPa": 7.1, "kinetic_energy_and_motion": "O 96%; stretches Ta–O"}], "bulk_modulus_GPa": 222, "percent_change_of_axes_for_1_percent_of_volume": {"a": 0.28, "b": 0.33, "c": 0.39}}, "structure": {"cell": {"a": 38.951, "b": 3.83, "c": 3.868, "beta": 90.11}, "sites": [["Ta", "4i", 0.0487, 0, 0.0242], ["Ta", "4i", 0.2847, 0, 0.0279], ["Ta", "4i", 0.382, 0, 0.0299], ["O", "2a", 0, 0, 0], ["O", "4i", 0.0499, 0, 0.5059], ["O", "4i", 0.1049, 0, 0.9948], ["O", "4i", 0.2284, 0, 0.9971], ["O", "4i", 0.2834, 0, 0.51], ["O", "4i", 0.3333, 0, 0.0074], ["O", "4i", 0.3832, 0, 0.5119], ["O", "4i", 0.4383, 0, 0.0009]], "relaxed_in": "r²SCAN+rVV10", "starting_structure": "a calculated one from the Materials Project"}, "ground_state": {"method": "r²SCAN+rVV10", "program": "dft", "energy_above_hull_meV_per_atom": 34, "magnetic_order": "none"}, "notes_on_the_results": {"notes": ["The lines at 564, 571, 572, 587, 591 and 595 cm⁻¹ move too unevenly on the two sides to have a single slope. Squeezing and stretching give Grüneisen parameters of 0.59 and −0.03 at 564 cm⁻¹; 0.66 and 0.06 at 571 cm⁻¹; 0.55 and 0.00 at 572 cm⁻¹; 0.75 and 0.28 at 587 cm⁻¹; 0.60 and 0.16 at 591 cm⁻¹; 0.59 and 0.18 at 595 cm⁻¹. Any other figure for such a line is the mean of the two sides', and counts as no value.", "In its harmonic spectrum, by frozen waves, a mode at Γ or on the zone's boundary is too soft, beside the calculation's noise, to be sure of its frequency or that it's real.", "The remaining notes are on the crystal's structure and ground state.", "The crystal's relaxation began in space group C2 with 21 atoms in the primitive cell, and ended within 0.03 Å of the higher symmetry of space group C2/m.", "The crystal's strongest bonds, judged by their lengths, formed layers before its relaxation, and now form a three-dimensional network.", "The crystal lies 34 meV per atom above another structure of this formula, one built by analogy with a form of Nb₂O₅, in space group C2/c."]}, "run_times": {"this_property": ["r²SCAN+rVV10 relaxation in a fixed cell, 9 runs (21 atoms, 160 k-points): from 16 s (1 step) to 69 s (6 steps) on 16 vCPUs (AMD EPYC), summing to 6.7 min.", "r²SCAN+rVV10 finite-difference Γ-point phonons with their ground state, 3 runs (21 atoms, 49 k-points): 2.9 to 8.4 min each on 16 vCPUs, summing to 14 min.", "Together these used 5.6 vCPU-hours."]}}